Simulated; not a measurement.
{"formula": "NaB3H8", "space_group": "Pmn2_1", "property": "phonon spectrum", "method": {"name": "harmonic phonons by finite displacements in r²SCAN+rVV10", "program": "The DFT code for the forces and phonopy 4.13 for the interpolation, with our own scripts for the force constants and sums", "known_error": "In our tests of r²SCAN on insulators without moments, the highest optical frequency at Γ, without any longitudinal shift, was typically 1.3% from the measured one (91 crystals) and the entropy at 298 K 1.2% (62), with nine in ten within about 6 and 4%, but one soft polar mode was 30% too low."}, "notes": ["The force constants are from frozen waves at 8 distinct wavevectors, on a superlattice that is at least 8 Å across.", "The LO–TO splitting is from Born charges and ε∞ found by perturbation theory with r²SCAN.", "The optical frequencies at Γ are without the shift of the longitudinal modes.", "On a superlattice under 10 Å across the displacements may be off by 5% or more, since it has few of the long waves on which they rest.", "The sums over the modes are given whether or not the crystal survives to each temperature, and leave out anharmonicity and thermal expansion.", "An instability between the calculated wavevectors could be missed, as could a weak one to a uniform strain.", "The Debye temperature is that of a Debye spectrum with the same mean frequency, and can lie far from the usual one, which rests on the sound waves.", "The dispersion's lines are in the reciprocal axes of the conventional cell, and run from Γ up to the wave that doubles the primitive cell. A point with * is interpolated, which is least sure for the lowest branches, and can make a real mode imaginary. At ζ = 0 the longitudinal modes have their shift for that direction. On a superlattice under 10 Å across, a low mode with * can be off by half or more, as one was in our test of HfVGe.", "Wavevectors q are in the reciprocal axes of the conventional cell.", "The remaining notes are on the crystal's structure and ground state.", "The gap in r²SCAN+rVV10 is typically 20 to 30% too narrow, by our tests."], "caution": "The crystal's structure or ground state is in some doubt; see the notes after the results.", "values": {"has_imaginary_modes": false, "highest_frequency_cm-1": 2560, "optical_frequencies_at_gamma_cm-1": [65, 87, 94, 103, 131, 138, 145, 167, 168, 180, 193, 199, 225, 226, 234, 313, 365, 395, 434, 587, 593, 702, 723, 741, 752, 761, 765, 820, 837, 859, 865, 887, 893, 908, 910, 979, 981, 1023, 1028, 1031, 1044, 1123, 1143, 1196, 1198, 1209, 1217, 1228, 1231, 1383, 1384, 1474, 1478, 2213, 2215, 2215, 2216, 2461, 2467, 2474, 2493, 2495, 2505, 2513, 2519, 2534, 2535, 2538, 2545], "highest_longitudinal_frequency_at_gamma_cm-1": 2559, "frequencies_at_zone_boundary_cm-1": {"q = (0, 1/2, 0)": [40, 63, 70, 83, 115, 118, 123, 127, 137, 140, 160, 165, 177, 178, 202, 230, 234, 237, 321, 353, 408, 431, 586, 591, 707, 716, 745, 749, 759, 767, 822, 835, 856, 867, 885, 895, 908, 911, 980, 983, 1028, 1028, 1030, 1040, 1121, 1144, 1197, 1205, 1208, 1217, 1227, 1232, 1377, 1387, 1475, 1477, 2214, 2214, 2218, 2218, 2462, 2474, 2483, 2495, 2498, 2506, 2513, 2521, 2533, 2537, 2538, 2544], "q = (1/2, 0, 0)": [62, 62, 66, 66, 101, 101, 135, 135, 139, 139, 169, 169, 175, 175, 196, 196, 240, 240, 334, 334, 421, 421, 590, 590, 719, 719, 746, 746, 763, 763, 828, 828, 863, 863, 893, 893, 909, 909, 981, 981, 1031, 1031, 1034, 1034, 1134, 1134, 1197, 1197, 1215, 1215, 1230, 1230, 1387, 1387, 1476, 1476, 2213, 2213, 2217, 2217, 2463, 2463, 2486, 2486, 2502, 2502, 2516, 2516, 2534, 2534, 2542, 2542], "q = (1/2, 1/2, 0)": [67, 67, 71, 71, 105, 105, 125, 125, 138, 138, 166, 166, 185, 185, 213, 213, 233, 233, 334, 334, 422, 422, 588, 588, 712, 712, 747, 747, 763, 763, 829, 829, 862, 862, 889, 889, 910, 910, 981, 981, 1030, 1030, 1033, 1033, 1134, 1134, 1200, 1200, 1212, 1212, 1230, 1230, 1382, 1382, 1476, 1476, 2213, 2213, 2219, 2219, 2466, 2466, 2487, 2487, 2503, 2503, 2517, 2517, 2534, 2534, 2542, 2542], "q = (0, 1/2, 1/2)": [77, 77, 89, 89, 119, 119, 128, 128, 159, 159, 192, 192, 194, 194, 205, 205, 244, 244, 350, 350, 428, 428, 590, 590, 713, 713, 751, 751, 762, 762, 828, 828, 863, 863, 889, 889, 908, 908, 981, 981, 1029, 1029, 1034, 1034, 1132, 1132, 1200, 1200, 1209, 1209, 1226, 1226, 1380, 1380, 1476, 1476, 2214, 2214, 2216, 2216, 2462, 2462, 2475, 2475, 2496, 2496, 2539, 2539, 2540, 2540, 2554, 2554], "q = (1/2, 1/2, 1/2)": [79, 79, 95, 95, 120, 120, 135, 135, 166, 166, 180, 180, 193, 193, 209, 209, 245, 245, 352, 352, 425, 425, 590, 590, 712, 712, 752, 752, 762, 762, 827, 827, 862, 862, 889, 889, 908, 908, 981, 981, 1027, 1027, 1036, 1036, 1132, 1132, 1200, 1200, 1209, 1209, 1227, 1227, 1380, 1380, 1475, 1475, 2214, 2214, 2216, 2216, 2462, 2462, 2475, 2475, 2496, 2496, 2538, 2538, 2542, 2542, 2552, 2552], "q = (1/2, 0, 1/2)": [79, 79, 102, 102, 118, 118, 139, 139, 163, 163, 183, 183, 194, 194, 205, 205, 244, 244, 357, 357, 419, 419, 590, 590, 712, 712, 752, 752, 762, 762, 827, 827, 864, 864, 889, 889, 908, 908, 981, 981, 1028, 1028, 1036, 1036, 1134, 1134, 1199, 1199, 1209, 1209, 1227, 1227, 1381, 1381, 1475, 1475, 2214, 2214, 2215, 2215, 2459, 2459, 2475, 2475, 2496, 2496, 2537, 2537, 2543, 2543, 2555, 2555], "q = (0, 0, 1/2)": [82, 82, 106, 106, 130, 130, 133, 133, 160, 160, 169, 169, 197, 197, 212, 212, 243, 243, 351, 351, 421, 421, 590, 590, 712, 712, 751, 751, 762, 762, 828, 828, 863, 863, 889, 889, 908, 908, 980, 980, 1029, 1029, 1034, 1034, 1133, 1133, 1199, 1199, 1209, 1209, 1227, 1227, 1381, 1381, 1476, 1476, 2214, 2214, 2215, 2215, 2459, 2459, 2475, 2475, 2496, 2496, 2538, 2538, 2539, 2539, 2559, 2559]}, "dispersion_cm-1": {"(ζ, 0, 0)": {"ζ = 0": [0, 0, 0, 87, 94, 103, 120, 131, 138, 145, 167, 168, 181, 193, 199, 225, 226, 243, 313, 365, 395, 434, 587, 593, 715, 723, 741, 752, 761, 765, 820, 838, 859, 865, 892, 893, 908, 910, 980, 981, 1023, 1028, 1038, 1044, 1123, 1143, 1196, 1198, 1214, 1217, 1228, 1231, 1384, 1390, 1474, 1478, 2213, 2215, 2215, 2216, 2461, 2467, 2483, 2493, 2495, 2505, 2513, 2519, 2534, 2535, 2538, 2545], "ζ = 1/4*": [35, 37, 54, 80, 97, 101, 126, 133, 138, 142, 168, 169, 178, 184, 197, 213, 230, 245, 319, 353, 406, 430, 588, 592, 716, 722, 743, 750, 761, 764, 822, 835, 860, 864, 892, 893, 908, 910, 981, 981, 1026, 1029, 1037, 1040, 1126, 1140, 1197, 1198, 1215, 1217, 1229, 1230, 1385, 1389, 1475, 1477, 2213, 2214, 2216, 2217, 2462, 2466, 2484, 2489, 2499, 2505, 2514, 2518, 2533, 2534, 2539, 2544], "ζ = 1/2": [62, 62, 66, 66, 101, 101, 135, 135, 139, 139, 169, 169, 175, 175, 196, 196, 240, 240, 334, 334, 421, 421, 590, 590, 719, 719, 746, 746, 763, 763, 828, 828, 863, 863, 893, 893, 909, 909, 981, 981, 1031, 1031, 1034, 1034, 1134, 1134, 1197, 1197, 1215, 1215, 1230, 1230, 1387, 1387, 1476, 1476, 2213, 2213, 2217, 2217, 2463, 2463, 2486, 2486, 2502, 2502, 2516, 2516, 2534, 2534, 2542, 2542]}, "(0, ζ, 0)": {"ζ = 0": [0, 0, 0, 65, 87, 94, 103, 131, 138, 145, 168, 180, 193, 198, 222, 225, 226, 234, 313, 365, 395, 435, 587, 593, 702, 723, 741, 752, 761, 766, 820, 837, 861, 865, 887, 893, 908, 911, 979, 981, 1023, 1028, 1031, 1044, 1123, 1143, 1196, 1205, 1209, 1217, 1229, 1231, 1383, 1384, 1474, 1478, 2213, 2215, 2216, 2218, 2461, 2474, 2484, 2495, 2497, 2505, 2513, 2519, 2534, 2535, 2538, 2547], "ζ = 1/4*": [36, 44, 63, 77, 89, 103, 116, 125, 135, 145, 161, 177, 179, 197, 210, 228, 229, 237, 316, 360, 401, 434, 586, 592, 704, 720, 742, 751, 760, 766, 820, 837, 858, 867, 885, 895, 909, 910, 979, 982, 1025, 1027, 1031, 1042, 1122, 1143, 1197, 1205, 1208, 1217, 1228, 1232, 1378, 1387, 1475, 1478, 2214, 2215, 2217, 2218, 2462, 2474, 2483, 2495, 2498, 2506, 2513, 2520, 2533, 2536, 2538, 2546], "ζ = 1/2": [40, 63, 70, 83, 115, 118, 123, 127, 137, 140, 160, 165, 177, 178, 202, 230, 234, 237, 321, 353, 408, 431, 586, 591, 707, 716, 745, 749, 759, 767, 822, 835, 856, 867, 885, 895, 908, 911, 980, 983, 1028, 1028, 1030, 1040, 1121, 1144, 1197, 1205, 1208, 1217, 1227, 1232, 1377, 1387, 1475, 1477, 2214, 2214, 2218, 2218, 2462, 2474, 2483, 2495, 2498, 2506, 2513, 2521, 2533, 2537, 2538, 2544]}, "(0, 0, ζ)": {"ζ = 0": [0, 0, 0, 65, 87, 94, 103, 138, 145, 163, 167, 180, 188, 193, 199, 225, 227, 234, 313, 365, 403, 434, 587, 593, 702, 723, 743, 752, 761, 765, 820, 837, 859, 866, 887, 893, 908, 910, 979, 981, 1024, 1028, 1031, 1044, 1123, 1143, 1198, 1199, 1209, 1217, 1228, 1231, 1383, 1384, 1474, 1478, 2213, 2215, 2215, 2217, 2461, 2467, 2474, 2493, 2495, 2506, 2513, 2526, 2535, 2538, 2545, 2559], "ζ = 1/4*": [56, 66, 87, 90, 92, 111, 112, 152, 156, 162, 168, 181, 190, 194, 201, 222, 232, 235, 328, 363, 409, 430, 588, 592, 705, 720, 745, 752, 761, 763, 822, 834, 860, 865, 888, 891, 908, 910, 980, 981, 1027, 1028, 1031, 1041, 1126, 1139, 1199, 1199, 1208, 1214, 1227, 1229, 1382, 1382, 1475, 1477, 2213, 2215, 2215, 2216, 2460, 2463, 2474, 2483, 2494, 2501, 2528, 2533, 2536, 2540, 2552, 2559], "ζ = 1/2": [82, 82, 106, 106, 130, 130, 133, 133, 160, 160, 169, 169, 197, 197, 212, 212, 243, 243, 351, 351, 421, 421, 590, 590, 712, 712, 751, 751, 762, 762, 828, 828, 863, 863, 889, 889, 908, 908, 980, 980, 1029, 1029, 1034, 1034, 1133, 1133, 1199, 1199, 1209, 1209, 1227, 1227, 1381, 1381, 1476, 1476, 2214, 2214, 2215, 2215, 2459, 2459, 2475, 2475, 2496, 2496, 2538, 2538, 2539, 2539, 2559, 2559]}}, "density_of_states": {"bin_width_cm-1": 200, "percent_of_modes": [20, 8, 6, 8, 14, 10, 9, 3, 0, 0, 0, 6, 17]}, "mean_frequency_cm-1": 1072, "mean_frequency_by_element_cm-1": {"Na": 118, "B": 616, "H": 1362}, "debye_temperature_of_the_mean_frequency_K": 2056, "widest_gap_cm-1": 735, "branch_groups": [{"branches": 18, "range_cm-1": [0, 245], "kinetic_energy_percent": {"B": 46, "Na": 33, "H": 21}}, {"branches": 2, "range_cm-1": [313, 365], "kinetic_energy_percent": {"H": 90}}, {"branches": 2, "range_cm-1": [395, 435], "kinetic_energy_percent": {"H": 92}}, {"branches": 2, "range_cm-1": [586, 593], "kinetic_energy_percent": {"B": 79, "H": 21}}, {"branches": 2, "range_cm-1": [702, 723], "kinetic_energy_percent": {"B": 76, "H": 24}}, {"branches": 2, "range_cm-1": [741, 752], "kinetic_energy_percent": {"H": 94}}, {"branches": 2, "range_cm-1": [759, 767], "kinetic_energy_percent": {"H": 68, "B": 32}}, {"branches": 2, "range_cm-1": [820, 838], "kinetic_energy_percent": {"H": 69, "B": 31}}, {"branches": 2, "range_cm-1": [856, 867], "kinetic_energy_percent": {"B": 58, "H": 42}}, {"branches": 2, "range_cm-1": [885, 895], "kinetic_energy_percent": {"H": 67, "B": 33}}, {"branches": 2, "range_cm-1": [908, 911], "kinetic_energy_percent": {"H": 66, "B": 34}}, {"branches": 2, "range_cm-1": [979, 983], "kinetic_energy_percent": {"H": 95}}, {"branches": 4, "range_cm-1": [1023, 1044], "kinetic_energy_percent": {"H": 90}}, {"branches": 2, "range_cm-1": [1121, 1144], "kinetic_energy_percent": {"H": 99}}, {"branches": 4, "range_cm-1": [1196, 1217], "kinetic_energy_percent": {"H": 91}}, {"branches": 2, "range_cm-1": [1225, 1232], "kinetic_energy_percent": {"H": 87, "B": 13}}, {"branches": 2, "range_cm-1": [1377, 1390], "kinetic_energy_percent": {"H": 96}}, {"branches": 2, "range_cm-1": [1474, 1478], "kinetic_energy_percent": {"H": 98}}, {"branches": 4, "range_cm-1": [2213, 2219], "kinetic_energy_percent": {"H": 94}}, {"branches": 6, "range_cm-1": [2459, 2506], "kinetic_energy_percent": {"H": 95}}, {"branches": 6, "range_cm-1": [2513, 2560], "kinetic_energy_percent": {"H": 90, "B": 10}}], "zero_point_energy_meV_per_atom": 199.3, "vibrational_free_energy_meV_per_atom": {"50 K": 199, "100 K": 198, "200 K": 193, "298 K": 184, "600 K": 137, "1000 K": 38}, "vibrational_entropy_J_per_K_mol_atoms": {"50 K": 0.9, "100 K": 3.1, "200 K": 7.1, "298 K": 10.4, "600 K": 19.2, "1000 K": 28.2}, "isochoric_heat_capacity_J_per_K_mol_atoms": {"50 K": 2.0, "100 K": 4.4, "200 K": 7.2, "298 K": 9.6, "600 K": 15.5, "1000 K": 19.6}, "isochoric_specific_heat_at_298_K_J_per_g_K": 1.82, "mean_on_site_force_constant_N_per_m": {"Na": 24, "B": 465, "H": 147}, "rms_displacement_along_one_axis_at_298_K_Å": {"Na": 0.199, "B": 0.151, "H": 0.218}, "rms_displacement_along_one_axis_at_0_K_Å": {"Na": 0.086, "B": 0.078, "H": 0.151}, "rms_displacement_by_axis_at_298_K_Å": {"Na": {"a": 0.238, "b": 0.173, "c": 0.18}, "B": {"a": 0.152, "b": 0.136, "c": 0.164}, "H": {"a": 0.214, "b": 0.209, "c": 0.23}}}, "structure": {"cell": {"a": 7.587, "b": 5.768, "c": 4.394}, "sites": [["Na", "2a", 0, 0.0698, 0], ["B", "2a", 0, 0.496, 0.3828], ["B", "4b", 0.117, 0.7478, 0.5036], ["H", "2a", 0, 0.3206, 0.5338], ["H", "2a", 0, 0.4669, 0.1116], ["H", "4b", 0.1747, 0.7689, 0.7575], ["H", "4b", 0.1806, 0.5525, 0.4315], ["H", "4b", 0.1845, 0.8719, 0.3156]], "relaxed_in": "r²SCAN+rVV10", "starting_structure": "a measured one from the Crystallography Open Database"}, "ground_state": {"method": "r²SCAN+rVV10", "program": "dft", "energy_above_hull_meV_per_atom": 56, "magnetic_order": "none"}, "notes_on_the_results": {"notes": ["The zone's boundary is listed only where a wave doubles the cell. The softest mode there has 82% of its kinetic energy on Na, and moves the atoms mostly along a. Na moves furthest.", "The remaining notes are on the crystal's structure and ground state.", "Its volume ends 8% smaller than in the measured structure from which it began, which is beyond the usual error."]}, "run_times": {"this_property": ["r²SCAN+rVV10 single point (24 atoms, 64 k-points): 17 s on 4 vCPUs (AMD EPYC).", "r²SCAN+rVV10 single point, 174 runs: from 4 s (24 atoms, 64 k-points) to 12 s (48 atoms, 32 k-points) on 16 vCPUs, summing to 23 min.", "r²SCAN DFPT permittivity and Born charges with their ground state (24 atoms, 48 k-points, further k-points of its own for the field's response): 7 s on 16 vCPUs (AMD EPYC).", "phonopy, phonon spectrum and thermal properties from given force constants (24 atoms): 5 s on 4 vCPUs (AMD EPYC).", "phonopy, phonon density of states from given force constants (24 atoms): 2 s on 4 vCPUs (AMD EPYC).", "phonopy, phonon dispersion from given force constants (24 atoms): 2 s on 4 vCPUs (AMD EPYC).", "Together these used 6.2 vCPU-hours."]}}